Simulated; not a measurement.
{"material": "monolayer WSi₂N₄ on PtTe", "family": "contacts to monolayer semiconductors", "design": {"channel": "WSi2N4", "contact": "PtTe", "face": null}, "system": "monolayer WSi₂N₄ on PtTe", "channel": "WSi₂N₄", "contact": "PtTe", "contact_structure": "rhombohedral", "contact_face": "(0001)", "method": "One unstrained sheet on a slab of the contact, relaxed in r²SCAN+rVV10 by our DFT code, with 0.1 eV of Gaussian smearing, from a structure that the learned potential PET-MAD had chosen and relaxed. The free sheet's HSE06 band edges, with spin–orbit shifts from r²SCAN in VASP, are placed by the electrostatic potential at the sheet's innermost atoms. The values are the cells' weighted mean.", "check_against_measurements": {"summary": "Against published spectra of 18 monolayers on clean conductors (such as those of Bruix et al.), hole barriers were 0.20 eV off (root mean square, and 0.64 at worst), and the change from one channel to another 0.13 eV off, while three monolayer transistors' electron barriers (Xing et al. and Liu et al.) were 0.16 to 0.63 eV under the calculated ones. The change from one contact to another is much less sure: in those spectra it was 0.23 eV off, no better than predicting no change (0.20), and in devices, mostly of thicker flakes that were calculated as one sheet, it was 0.34 eV off against 0.42, a gain that rests on one laboratory's series, with only 5 of 14 large calculated changes measured at half their size or more. One more measured contact gave no result, as its relaxation didn't settle. A later comparison, with one spectrum each of MoSSe, WSSe, PtTe₂, phosphorene, arsenene and PbI₂ (such as that of Sakano et al.), was worse: their hole barriers were 0.38 eV off (0.73 for phosphorene), and a change of channel 0.41 eV, against 0.73 for predicting none. Beyond those, only the dichalcogenides of Mo and W, PtSe₂, InSe and GaSe were compared. The other properties, the metallic compounds and most of the other contacts weren't.", "properties": {"electron barrier": {"bar": "missed, with an error of 0.23 eV in a change of contact in spectra, against 0.20 for predicting no change, though it met the bar in devices and, over all the spectra, for a change of channel", "least_change_taken_as_resolved": "0.45 eV"}, "hole barrier": {"bar": "missed, with an error of 0.23 eV in a change of contact in spectra, against 0.20 for predicting no change, though it met the bar in devices and, over all the spectra, for a change of channel", "least_change_taken_as_resolved": "0.45 eV"}}, "failed": {"a barrier's change between two contacts, against spectra": "an error in a change of 0.23 eV, against a bar of 0.40 and 0.20 for predicting no change, though it beat that against devices"}}, "limits": "This is an ideal, clean and static contact to an undoped sheet, unlike a metal that is evaporated straight onto one. The free sheet's edges are moved rigidly, which leaves out the contact's screening of the gap and the mixing of their states. Barriers read from transistors can be far lower. Only pure Fe, Co and Ni have spin, and no charge density wave is looked for, though a contact's free top layer can relax into one. The sheet can shift one thin slab's work function by up to about 0.3 eV.", "definitions": "The electron barrier is the sheet's conduction edge less the Fermi level, and the hole barrier the Fermi level less its valence edge. The spacing is between the two facing planes of atoms. The work of separation parts the two without letting either relax.", "free_sheet": {"structure": "MoSi₂N₄ type (α₁)", "lattice_A": [2.892, 2.892], "ionisation_energy_eV": 5.548, "electron_affinity_eV": 2.854}, "values": {"electron_barrier_eV": 1.719, "hole_barrier_eV": 0.975, "work_function_of_slab_underside_eV": 4.761, "vacuum_level_change_on_adding_sheet_eV": -0.183, "rigid_work_of_separation_J_per_m2": 0.302, "spacing_between_outer_planes_A": 3.515}, "cells": [{"contact_thickness": "2 layers", "contact_strains": [-0.0052, -0.0052], "area_A2": 94.15, "weight": 1, "values": {"electron_barrier_eV": 1.719, "hole_barrier_eV": 0.975, "work_function_of_slab_underside_eV": 4.761, "vacuum_level_change_on_adding_sheet_eV": -0.183, "rigid_work_of_separation_J_per_m2": 0.302, "spacing_between_outer_planes_A": 3.515}, "largest_force_eV_per_A": 0.008, "structure_from_learned_potential": {"cell_A": [[-2.892, 10.018, 0.0], [-7.23, -7.513, 0.0], [0.0, 0.0, 35.4]], "symbols": ["W", "N", "Si", "N", "N", "Si", "N", "W", "N", "Si", "N", "N", "Si", "N", "W", "N", "Si", "N", "N", "Si", "N", "W", "N", "Si", "N", "N", "Si", "N", "W", "N", "Si", "N", "N", "Si", "N", "W", "N", "Si", "N", "N", "Si", "N", "W", "N", "Si", "N", "N", "Si", "N", "W", "N", "Si", "N", "N", "Si", "N", "W", "N", "Si", "N", "N", "Si", "N", "W", "N", "Si", "N", "N", "Si", "N", "W", "N", "Si", "N", "N", "Si", "N", "W", "N", "Si", "N", "N", "Si", "N", "W", "N", "Si", "N", "N", "Si", "N", "Te", "Te", "Te", "Te", "Te", "Te", "Te", "Pt", "Pt", "Pt", "Pt", "Pt", "Pt", "Pt", "Pt", "Pt", "Pt", "Pt", "Pt", "Pt", "Pt", "Te", "Te", "Te", "Te", "Te", "Te", "Te", "Te", "Te", "Te", "Te", "Te", "Te", "Te", "Pt", "Pt", "Pt", "Pt", "Pt", "Pt", "Pt", "Pt", "Pt", "Pt", "Pt", "Pt", "Pt", "Pt", "Te", "Te", "Te", "Te", "Te", "Te", "Te"], "positions_A": [[-8.146, 3.155, 24.894], [-8.148, 4.825, 26.166], [-8.148, 4.823, 27.892], [-6.702, 3.989, 28.4], [-8.147, 4.825, 23.628], [-8.145, 4.827, 21.902], [-6.699, 3.995, 21.399], [-9.593, 5.66, 24.897], [-9.594, 7.33, 26.166], [-9.594, 7.328, 27.892], [-8.148, 6.493, 28.4], [-9.593, 7.331, 23.629], [-9.59, 7.331, 21.904], [-8.143, 6.499, 21.411], [-11.039, 8.166, 24.895], [-11.04, 9.835, 26.164], [-11.04, 9.832, 27.89], [-9.594, 8.998, 28.4], [-11.038, 9.835, 23.62], [-11.036, 9.835, 21.891], [-9.587, 8.999, 21.399], [-6.701, 5.66, 24.899], [-6.702, 7.33, 26.168], [-6.702, 7.328, 27.893], [-5.255, 6.493, 28.4], [-6.7, 7.33, 23.636], [-6.698, 7.33, 21.914], [-5.256, 6.496, 21.409], [-8.147, 8.165, 24.899], [-8.148, 9.835, 26.166], [-8.148, 9.832, 27.892], [-6.702, 8.998, 28.4], [-8.146, 9.835, 23.628], [-8.143, 9.835, 21.902], [-6.698, 8.997, 21.41], [-9.593, 10.67, 24.894], [-9.594, 12.338, 26.164], [-9.594, 12.336, 27.89], [-8.148, 11.502, 28.4], [-9.593, 12.339, 23.621], [-9.59, 12.339, 21.891], [-8.142, 11.503, 21.395], [-5.254, 8.165, 24.898], [-5.255, 9.834, 26.166], [-5.256, 9.832, 27.892], [-3.809, 8.998, 28.4], [-5.254, 9.835, 23.628], [-5.252, 9.835, 21.902], [-3.81, 8.998, 21.397], [-6.7, 10.67, 24.897], [-6.702, 12.339, 26.165], [-6.702, 12.336, 27.891], [-5.256, 11.502, 28.4], [-6.7, 12.339, 23.624], [-6.698, 12.339, 21.898], [-5.252, 11.504, 21.394], [-8.147, 13.173, 24.895], [-8.148, 14.842, 26.166], [-8.148, 14.841, 27.892], [-6.701, 14.006, 28.4], [-8.146, 14.843, 23.628], [-8.145, 14.843, 21.904], [-6.7, 14.01, 21.395], [-2.362, 8.165, 24.893], [-2.363, 9.834, 26.164], [-2.364, 9.832, 27.89], [-0.918, 8.998, 28.399], [-2.362, 9.834, 23.62], [-2.361, 9.835, 21.89], [-0.915, 9.001, 21.386], [-3.808, 10.669, 24.895], [-3.81, 12.338, 26.165], [-3.81, 12.336, 27.891], [-2.364, 11.502, 28.399], [-3.809, 12.339, 23.624], [-3.807, 12.34, 21.898], [-2.361, 11.508, 21.395], [-5.255, 13.174, 24.896], [-5.256, 14.843, 26.165], [-5.256, 14.841, 27.891], [-3.81, 14.006, 28.4], [-5.255, 14.843, 23.624], [-5.253, 14.844, 21.898], [-3.805, 14.011, 21.396], [-6.7, 15.678, 24.896], [-6.701, 17.348, 26.166], [-6.702, 17.345, 27.892], [-5.255, 16.511, 28.399], [-6.7, 17.348, 23.627], [-6.699, 17.347, 21.9], [-5.255, 16.513, 21.394], [0.001, 0.002, 17.933], [-2.275, 3.22, 17.939], [-3.928, -0.345, 17.922], [-5.586, -3.941, 17.918], [-4.535, 6.44, 17.922], [-6.198, 2.86, 17.929], [-7.857, -0.711, 17.931], [-8.059, 1.552, 16.671], [-7.447, -5.25, 16.668], [-1.862, -1.31, 16.674], [-6.403, 5.128, 16.674], [-2.476, 5.479, 16.667], [-4.132, 1.916, 16.666], [-5.788, -1.668, 16.676], [-2.071, 0.955, 15.168], [-4.338, 4.181, 15.167], [-5.991, 0.6, 15.174], [-7.64, -2.982, 15.17], [-3.72, -2.62, 15.176], [-8.264, 3.821, 15.174], [-2.687, 7.753, 15.174], [0.0, 0.002, 13.907], [-2.271, 3.223, 13.902], [-3.928, -0.357, 13.902], [-5.574, -3.932, 13.902], [-4.547, 6.447, 13.903], [-6.198, 2.866, 13.906], [-7.849, -0.713, 13.907], [-8.056, 1.55, 11.031], [-7.436, -5.247, 11.031], [-1.859, -1.312, 11.031], [-6.403, 5.128, 11.031], [-2.479, 5.486, 11.031], [-4.131, 1.908, 11.031], [-5.784, -1.67, 11.031], [-5.99, 0.596, 9.757], [-8.262, 3.816, 9.757], [-2.685, 7.752, 9.757], [-4.338, 4.174, 9.757], [-7.643, -2.981, 9.757], [-2.066, 0.954, 9.757], [-3.718, -2.624, 9.757], [0.0, 0.0, 8.255], [-2.272, 3.22, 8.255], [-3.925, -0.358, 8.255], [-5.577, -3.936, 8.255], [-4.544, 6.44, 8.255], [-6.197, 2.862, 8.255], [-7.849, -0.716, 8.255], [-8.056, 1.55, 7.0], [-7.436, -5.247, 7.0], [-1.859, -1.312, 7.0], [-6.403, 5.128, 7.0], [-2.479, 5.486, 7.0], [-4.131, 1.908, 7.0], [-5.784, -1.67, 7.0]]}, "structure_after_dft": {"cell_A": [[-2.892, 10.018, 0.0], [-7.23, -7.513, 0.0], [0.0, 0.0, 35.4]], "symbols": ["W", "N", "Si", "N", "N", "Si", "N", "W", "N", "Si", "N", "N", "Si", "N", "W", "N", "Si", "N", "N", "Si", "N", "W", "N", "Si", "N", "N", "Si", "N", "W", "N", "Si", "N", "N", "Si", "N", "W", "N", "Si", "N", "N", "Si", "N", "W", "N", "Si", "N", "N", "Si", "N", "W", "N", "Si", "N", "N", "Si", "N", "W", "N", "Si", "N", "N", "Si", "N", "W", "N", "Si", "N", "N", "Si", "N", "W", "N", "Si", "N", "N", "Si", "N", "W", "N", "Si", "N", "N", "Si", "N", "W", "N", "Si", "N", "N", "Si", "N", "Te", "Te", "Te", "Te", "Te", "Te", "Te", "Pt", "Pt", "Pt", "Pt", "Pt", "Pt", "Pt", "Pt", "Pt", "Pt", "Pt", "Pt", "Pt", "Pt", "Te", "Te", "Te", "Te", "Te", "Te", "Te", "Te", "Te", "Te", "Te", "Te", "Te", "Te", "Pt", "Pt", "Pt", "Pt", "Pt", "Pt", "Pt", "Pt", "Pt", "Pt", "Pt", "Pt", "Pt", "Pt", "Te", "Te", "Te", "Te", "Te", "Te", "Te"], "positions_A": [[-8.157, 3.144, 24.873], [-8.158, 4.812, 26.126], [-8.157, 4.813, 27.86], [-6.711, 3.979, 28.352], [-8.157, 4.814, 23.626], [-8.157, 4.815, 21.893], [-6.712, 3.982, 21.4], [-9.603, 5.649, 24.875], [-9.604, 7.318, 26.126], [-9.603, 7.318, 27.86], [-8.157, 6.483, 28.354], [-9.603, 7.319, 23.627], [-9.602, 7.319, 21.894], [-8.155, 6.486, 21.413], [-11.049, 8.153, 24.873], [-11.049, 9.823, 26.123], [-11.049, 9.822, 27.858], [-9.603, 8.988, 28.352], [-11.049, 9.823, 23.619], [-11.048, 9.823, 21.884], [-9.599, 8.987, 21.401], [-6.711, 5.648, 24.877], [-6.711, 7.318, 26.128], [-6.711, 7.318, 27.861], [-5.264, 6.483, 28.354], [-6.711, 7.318, 23.632], [-6.711, 7.318, 21.902], [-5.269, 6.483, 21.409], [-8.157, 8.153, 24.878], [-8.157, 9.824, 26.126], [-8.157, 9.823, 27.859], [-6.711, 8.988, 28.354], [-8.156, 9.822, 23.626], [-8.155, 9.822, 21.892], [-6.71, 8.984, 21.41], [-9.603, 10.658, 24.873], [-9.603, 12.326, 26.124], [-9.603, 12.327, 27.858], [-8.157, 11.493, 28.352], [-9.603, 12.326, 23.62], [-9.603, 12.327, 21.884], [-8.156, 11.49, 21.394], [-5.264, 8.153, 24.877], [-5.264, 9.824, 26.125], [-5.265, 9.823, 27.859], [-3.819, 8.988, 28.352], [-5.264, 9.823, 23.625], [-5.264, 9.822, 21.892], [-3.821, 8.986, 21.397], [-6.71, 10.658, 24.874], [-6.711, 12.327, 26.124], [-6.711, 12.327, 27.858], [-5.265, 11.492, 28.352], [-6.71, 12.327, 23.62], [-6.71, 12.326, 21.885], [-5.264, 11.49, 21.393], [-8.157, 13.161, 24.873], [-8.156, 14.83, 26.126], [-8.157, 14.831, 27.859], [-6.71, 13.996, 28.352], [-8.157, 14.831, 23.625], [-8.158, 14.831, 21.892], [-6.713, 13.997, 21.393], [-2.373, 8.153, 24.872], [-2.373, 9.822, 26.123], [-2.373, 9.822, 27.857], [-0.927, 8.988, 28.351], [-2.373, 9.823, 23.619], [-2.373, 9.823, 21.883], [-0.927, 8.988, 21.389], [-3.818, 10.658, 24.873], [-3.82, 12.327, 26.124], [-3.819, 12.327, 27.858], [-2.374, 11.492, 28.352], [-3.819, 12.328, 23.621], [-3.818, 12.328, 21.886], [-2.372, 11.495, 21.395], [-5.265, 13.162, 24.872], [-5.265, 14.831, 26.124], [-5.265, 14.831, 27.858], [-3.819, 13.996, 28.352], [-5.266, 14.832, 23.62], [-5.266, 14.832, 21.886], [-3.817, 13.999, 21.395], [-6.711, 15.666, 24.874], [-6.71, 17.336, 26.125], [-6.71, 17.336, 27.859], [-5.264, 16.501, 28.352], [-6.711, 17.336, 23.624], [-6.712, 17.335, 21.89], [-5.267, 16.501, 21.393], [0.002, -0.001, 17.892], [-2.274, 3.218, 17.887], [-3.928, -0.346, 17.878], [-5.584, -3.945, 17.875], [-4.532, 6.44, 17.88], [-6.196, 2.858, 17.889], [-7.855, -0.713, 17.89], [-8.057, 1.551, 16.633], [-7.443, -5.254, 16.628], [-1.86, -1.309, 16.636], [-6.399, 5.127, 16.637], [-2.473, 5.482, 16.627], [-4.133, 1.915, 16.625], [-5.788, -1.67, 16.638], [-2.071, 0.951, 15.142], [-4.338, 4.179, 15.142], [-5.992, 0.595, 15.148], [-7.639, -2.985, 15.144], [-3.72, -2.624, 15.151], [-8.261, 3.818, 15.149], [-2.687, 7.752, 15.149], [0.001, 0.001, 13.89], [-2.272, 3.22, 13.886], [-3.929, -0.361, 13.884], [-5.573, -3.936, 13.883], [-4.547, 6.445, 13.885], [-6.197, 2.861, 13.888], [-7.851, -0.717, 13.889], [-8.056, 1.55, 11.112], [-7.436, -5.247, 11.112], [-1.859, -1.312, 11.112], [-6.403, 5.128, 11.112], [-2.479, 5.486, 11.112], [-4.131, 1.908, 11.112], [-5.784, -1.67, 11.112], [-5.99, 0.596, 9.853], [-8.262, 3.816, 9.853], [-2.685, 7.752, 9.853], [-4.338, 4.174, 9.853], [-7.643, -2.981, 9.853], [-2.066, 0.954, 9.853], [-3.718, -2.624, 9.853], [0.0, 0.0, 8.369], [-2.272, 3.22, 8.369], [-3.925, -0.358, 8.369], [-5.577, -3.936, 8.369], [-4.544, 6.44, 8.369], [-6.197, 2.862, 8.369], [-7.849, -0.716, 8.369], [-8.056, 1.55, 7.111], [-7.436, -5.247, 7.111], [-1.859, -1.312, 7.111], [-6.403, 5.128, 7.111], [-2.479, 5.486, 7.111], [-4.131, 1.908, 7.111], [-5.784, -1.67, 7.111]]}}], "run_times": ["starting structure from the learned potential PET-MAD (147 atoms): 62 s on 16 vCPUs (Intel Xeon).", "r²SCAN+rVV10 relaxation in our DFT code (147 atoms): 595 s on 60 vCPUs (AMD EPYC).", "r²SCAN+rVV10 single point in our DFT code (147 atoms): 615 s on 60 vCPUs (Intel Xeon).", "r²SCAN+rVV10 single points on the whole and its two parts in our DFT code (147 atoms): 199 s on 60 vCPUs (AMD EPYC)."]}